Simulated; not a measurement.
{"material": "amorphous Si₀.₇P₀.₃O₂.₁₅ on GaN", "family": "amorphous insulators on GaN and silicon carbide", "design": {"channel": "GaN", "host": "Si", "guest": "P", "share": 0.3, "nitrogen": 0}, "what": "one cell of amorphous Si₀.₇P₀.₃O₂.₁₅", "formula": "O73P10Si24", "method": "Quenched from the melt with the learned potential PET-MAD, which also gave the vibrations, and relaxed with its cell in r²SCAN (our DFT code). The gap with vibrations is from one snapshot, so its difference from the gap at rest is noisy. A gap is at Γ. It passes over one filled level for every 20 anions, and up to as many empty ones that are spread over fewer than ten atoms. The optical permittivity is from r²SCAN in VASP.", "check_against_measurements": {"summary": "Barriers for holes were compared with 18 photoemission values from three groups, mostly of simple oxides on GaN. A change of insulator within one group's values was 0.63 eV off, against 1.03 eV for predicting no change, but among the metal oxides alone it was hardly better than predicting no change. Barriers for electrons failed the same check (1.6 eV off, no better than no change), and oxynitrides, the interface's own dipole and the other properties are unchecked.", "properties": {"barrier for holes": {"bar": "missed, with an error in a change of 0.63 eV, where 0.5 was allowed and predicting no change gives 1.03", "least_change_taken_as_resolved": "0.65 eV"}}, "failed": {"barrier for electrons": "an error in a change of 1.63 eV, against a bar of 0.50 and 1.60 for predicting no change"}}, "known_limit": "Against 12 measured cases on GaN and SiC, ten of this method's conduction edges were within about 0.8 eV, as often high as low. MgO's was about 3 eV too low, and that of an oxide of Al and Ti 1.5 eV too high. So a change in the barrier for electrons between insulators was no better than predicting none.", "caveats": ["By our own rule, a cell is partly crystallised if its cations' strongest Bragg peak is over half a perfect crystal's. Glassy ones have 0.15 to 0.4 of it, and some lie between.", "The hybrid's gaps of these glasses can miss those of real films by about 2 eV either way. Silica's is 9.9 eV against a measured 8.9 (Afanas'ev and Stesmans, 2000), and MgO's barriers on GaN are 2.3 eV for holes and 0.1 for electrons, against a measured 1.2 and 2.8 (Supardan and colleagues, 2019)."], "quench_ps": 13.8, "partly_crystallised": false, "density_g_cm3": 2.069, "optical_permittivity_zz": 2.014, "gap_ev": {"r2scan": 5.499, "hse06": 6.618, "dielectric_dependent_pbe0": 9.961, "dielectric_dependent_pbe0_with_vibrations": 9.612}, "cations": {"P": {"anions_around": 4.0, "median_bond_angstrom": 1.565}, "Si": {"anions_around": 4.042, "median_bond_angstrom": 1.621}}, "largest_force_left_ev_angstrom": 0.046, "structure_from_learned_potential": {"lattice_angstrom": [[12.027, 0.0, 0.0], [0.0, 12.027, 0.0], [0.0, 0.0, 12.027]], "sites_fractional": [["P", 0.7277, 0.8445, 0.8578], ["O", 0.0198, 0.7796, 0.4192], ["O", 0.5287, 0.2885, 0.7936], ["P", 0.1801, 0.9591, 0.5713], ["O", 0.6389, 0.1886, 0.9586], ["O", 0.2817, 0.0478, 0.0237], ["O", 0.588, 0.6962, 0.6514], ["O", 0.0455, 0.2853, 0.0277], ["O", 0.7751, 0.722, 0.842], ["O", 0.0713, 0.6842, 0.012], ["O", 0.7492, 0.555, 0.1358], ["O", 0.2991, 0.2074, 0.1735], ["O", 0.8116, 0.6982, 0.3054], ["O", 0.1237, 0.9737, 0.4549], ["Si", 0.9994, 0.7572, 0.1019], ["P", 0.067, 0.6822, 0.3466], ["O", 0.323, 0.3633, 0.8039], ["O", 0.2816, 0.0478, 0.5695], ["P", 0.6685, 0.6133, 0.6153], ["Si", 0.4957, 0.6031, 0.9919], ["O", 0.0731, 0.1629, 0.839], ["P", 0.8588, 0.2285, 0.7723], ["Si", 0.1421, 0.0995, 0.7472], ["O", 0.3844, 0.6165, 0.2931], ["O", 0.7189, 0.0237, 0.5679], ["O", 0.9334, 0.2924, 0.703], ["O", 0.7887, 0.509, 0.9309], ["Si", 0.7202, 0.5987, 0.8499], ["O", 0.2731, 0.2389, 0.4738], ["O", 0.2435, 0.6265, 0.1311], ["O", 0.7424, 0.4727, 0.3703], ["O", 0.5044, 0.2687, 0.1095], ["Si", 0.7768, 0.9757, 0.4562], ["Si", 0.7707, 0.0742, 0.2224], ["O", 0.0322, 0.7069, 0.2228], ["Si", 0.3752, 0.3061, 0.1293], ["O", 0.7373, 0.2767, 0.7793], ["O", 0.5206, 0.889, 0.2648], ["O", 0.7668, 0.6626, 0.5401], ["Si", 0.452, 0.5159, 0.2388], ["P", 0.7782, 0.4645, 0.0511], ["O", 0.0861, 0.4771, 0.0913], ["P", 0.0104, 0.4082, 0.0118], ["Si", 0.7347, 0.0286, 0.6997], ["Si", 0.0047, 0.1762, 0.9524], ["Si", 0.3258, 0.0365, 0.8989], ["O", 0.7578, 0.0653, 0.3575], ["Si", 0.1566, 0.5838, 0.0379], ["O", 0.8832, 0.2151, 0.9021], ["O", 0.3368, 0.8105, 0.2029], ["Si", 0.2863, 0.6907, 0.2419], ["Si", 0.0119, 0.9155, 0.4041], ["Si", 0.3189, 0.4392, 0.9158], ["O", 0.623, 0.6523, 0.3859], ["Si", 0.3996, 0.2548, 0.7766], ["O", 0.2202, 0.5309, 0.9314], ["O", 0.6123, 0.6076, 0.9258], ["O", 0.1954, 0.709, 0.3385], ["O", 0.3594, 0.0121, 0.2229], ["O", 0.895, 0.0848, 0.1785], ["O", 0.6895, 0.3744, 0.0611], ["O", 0.4067, 0.9299, 0.8882], ["O", 0.0184, 0.0705, 0.0242], ["O", 0.1389, 0.0549, 0.1908], ["O", 0.5982, 0.8295, 0.8583], ["O", 0.2286, 0.0191, 0.8099], ["O", 0.5413, 0.9102, 0.0534], ["O", 0.5065, 0.5599, 0.1209], ["O", 0.7124, 0.9609, 0.1798], ["Si", 0.2629, 0.0797, 0.153], ["O", 0.3836, 0.1537, 0.864], ["O", 0.3775, 0.4084, 0.2158], ["O", 0.6587, 0.7525, 0.1565], ["O", 0.8917, 0.4124, 0.0806], ["O", 0.8439, 0.1027, 0.733], ["O", 0.9998, 0.449, 0.8987], ["O", 0.7742, 0.9038, 0.9525], ["O", 0.4302, 0.5125, 0.9205], ["O", 0.9073, 0.9553, 0.4797], ["O", 0.0905, 0.0185, 0.6516], ["O", 0.9931, 0.9425, 0.2783], ["O", 0.6984, 0.1799, 0.1733], ["O", 0.3916, 0.2108, 0.6476], ["O", 0.0377, 0.572, 0.3852], ["O", 0.6306, 0.0881, 0.7629], ["P", 0.6371, 0.5216, 0.4038], ["Si", 0.0122, 0.0086, 0.1528], ["O", 0.3182, 0.3509, 0.0164], ["O", 0.5351, 0.4746, 0.3403], ["O", 0.1946, 0.2022, 0.6737], ["O", 0.0193, 0.8854, 0.0867], ["Si", 0.7743, 0.6868, 0.1761], ["O", 0.2121, 0.8483, 0.6046], ["Si", 0.6299, 0.208, 0.826], ["Si", 0.4947, 0.8487, 0.9447], ["Si", 0.6322, 0.2464, 0.0793], ["P", 0.283, 0.1811, 0.5787], ["O", 0.6193, 0.5145, 0.5381], ["O", 0.3588, 0.8917, 0.3989], ["O", 0.7507, 0.9001, 0.7418], ["O", 0.8688, 0.7234, 0.0905], ["P", 0.3908, 0.9021, 0.2833], ["O", 0.4453, 0.7276, 0.9803], ["O", 0.7218, 0.8534, 0.4293], ["Si", 0.7376, 0.7222, 0.4171], ["Si", 0.6102, 0.8794, 0.1632], ["O", 0.7196, 0.5507, 0.7212]]}, "structure_after_r2scan": {"lattice_angstrom": [[12.489, 0.106, 0.139], [0.106, 11.923, 0.119], [0.139, 0.119, 11.6]], "sites_fractional": [["P", 0.7179, 0.8426, 0.8552], ["O", 0.0209, 0.777, 0.4274], ["O", 0.5364, 0.2895, 0.776], ["P", 0.1706, 0.9727, 0.5822], ["O", 0.6384, 0.204, 0.9595], ["O", 0.2919, 0.0388, 0.0281], ["O", 0.5808, 0.6897, 0.6516], ["O", 0.0247, 0.2842, 0.047], ["O", 0.7642, 0.7188, 0.8441], ["O", 0.0765, 0.6761, 0.0109], ["O", 0.7427, 0.5702, 0.1319], ["O", 0.3079, 0.1965, 0.1812], ["O", 0.8101, 0.7077, 0.3001], ["O", 0.1104, 0.976, 0.4655], ["Si", 0.004, 0.7516, 0.1003], ["P", 0.066, 0.6772, 0.3545], ["O", 0.3333, 0.3563, 0.8023], ["O", 0.2699, 0.0562, 0.5576], ["P", 0.6632, 0.6107, 0.6129], ["Si", 0.49, 0.601, 0.9882], ["O", 0.087, 0.2026, 0.8435], ["P", 0.8604, 0.222, 0.7665], ["Si", 0.1489, 0.1329, 0.7476], ["O", 0.3743, 0.6038, 0.305], ["O", 0.7175, 0.032, 0.5626], ["O", 0.9342, 0.2817, 0.6907], ["O", 0.7873, 0.5078, 0.929], ["Si", 0.7138, 0.5946, 0.8492], ["O", 0.3007, 0.2475, 0.4586], ["O", 0.2402, 0.6131, 0.1358], ["O", 0.7396, 0.4721, 0.3547], ["O", 0.5135, 0.2627, 0.1305], ["Si", 0.7783, 0.9756, 0.4536], ["Si", 0.775, 0.0745, 0.2106], ["O", 0.0269, 0.699, 0.228], ["Si", 0.3854, 0.2958, 0.1422], ["O", 0.744, 0.2756, 0.7749], ["O", 0.5138, 0.8805, 0.2587], ["O", 0.7581, 0.6646, 0.537], ["Si", 0.4468, 0.5086, 0.2458], ["P", 0.7738, 0.4712, 0.0569], ["O", 0.0763, 0.4735, 0.1049], ["P", 0.9995, 0.4103, 0.0256], ["Si", 0.7352, 0.0291, 0.698], ["Si", 0.0075, 0.1834, 0.953], ["Si", 0.3342, 0.0415, 0.8973], ["O", 0.7745, 0.0661, 0.35], ["Si", 0.1546, 0.5716, 0.0432], ["O", 0.888, 0.2072, 0.8992], ["O", 0.3377, 0.7968, 0.2022], ["Si", 0.2823, 0.6797, 0.2467], ["Si", 0.008, 0.9135, 0.4117], ["Si", 0.3242, 0.4326, 0.9171], ["O", 0.6246, 0.6547, 0.3756], ["Si", 0.4126, 0.2503, 0.7738], ["O", 0.2167, 0.5086, 0.9384], ["O", 0.6061, 0.5952, 0.9241], ["O", 0.1887, 0.7061, 0.3401], ["O", 0.3465, 0.9975, 0.2405], ["O", 0.8924, 0.0657, 0.1546], ["O", 0.6851, 0.3858, 0.0715], ["O", 0.4016, 0.9267, 0.8726], ["O", 0.0341, 0.0689, 0.0132], ["O", 0.1397, 0.0539, 0.1889], ["O", 0.5938, 0.8295, 0.8484], ["O", 0.2386, 0.0548, 0.8084], ["O", 0.534, 0.919, 0.0426], ["O", 0.496, 0.5552, 0.1217], ["O", 0.6914, 0.9794, 0.1761], ["Si", 0.2637, 0.0717, 0.16], ["O", 0.4075, 0.1516, 0.8723], ["O", 0.3795, 0.3974, 0.2315], ["O", 0.6656, 0.7672, 0.144], ["O", 0.8826, 0.4216, 0.0951], ["O", 0.8424, 0.0959, 0.7312], ["O", 0.9938, 0.4507, 0.9071], ["O", 0.7562, 0.9027, 0.9537], ["O", 0.4205, 0.5202, 0.913], ["O", 0.9002, 0.944, 0.4869], ["O", 0.0912, 0.0451, 0.6633], ["O", 0.9954, 0.9467, 0.2815], ["O", 0.7165, 0.1928, 0.1714], ["O", 0.3918, 0.1969, 0.6476], ["O", 0.0414, 0.5669, 0.4007], ["O", 0.6362, 0.0888, 0.7672], ["P", 0.639, 0.5221, 0.3947], ["Si", 0.0186, 0.0048, 0.1467], ["O", 0.341, 0.3441, 0.0215], ["O", 0.5383, 0.4743, 0.3401], ["O", 0.199, 0.2259, 0.656], ["O", 0.0306, 0.8796, 0.0852], ["Si", 0.7766, 0.7001, 0.1663], ["O", 0.2017, 0.8637, 0.628], ["Si", 0.6351, 0.2134, 0.8214], ["Si", 0.4906, 0.8511, 0.9353], ["Si", 0.636, 0.2549, 0.0863], ["P", 0.2901, 0.1885, 0.5682], ["O", 0.6226, 0.5118, 0.5334], ["O", 0.3667, 0.8585, 0.4093], ["O", 0.7492, 0.897, 0.7354], ["O", 0.8769, 0.7272, 0.0832], ["P", 0.3895, 0.8832, 0.2884], ["O", 0.448, 0.7295, 0.979], ["O", 0.7156, 0.8594, 0.4254], ["Si", 0.7309, 0.7272, 0.4113], ["Si", 0.6038, 0.8886, 0.1541], ["O", 0.7173, 0.546, 0.718]]}, "run_times": ["r²SCAN and HSE06 on the channel's crystal in our DFT code (4 atoms): 11 s on 16 vCPUs (Intel Xeon).", "melt, quench and vibrations of the glass with PET-MAD, 6 runs (107 atoms): 1,689 to 2,292 s each on 4 vCPUs (AMD EPYC).", "r²SCAN relaxation of the glass in our DFT code, 6 runs (107 atoms): 137 to 376 s each on 16 vCPUs (AMD EPYC).", "levels of the glass in our DFT code, once with HSE06 and twice with dielectric-dependent PBE0, 6 runs (107 atoms): 205 to 397 s each on 16 vCPUs (AMD EPYC, Intel Xeon).", "melt and quench of the insulator on the channel with PET-MAD, 10 runs (303 atoms): 661 to 2,036 s each on 16 vCPUs (AMD EPYC, Intel Xeon).", "r²SCAN relaxation of the stack in our DFT code, 10 runs (393 atoms): 378 to 1,848 s each on 16 vCPUs (AMD EPYC, Intel Xeon)."]}